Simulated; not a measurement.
{"formula": "Sr4RhPt", "space_group": "C2/c", "property": "Bader charges", "method": {"name": "r²SCAN, with Bader's analysis of the density", "program": "our DFT code", "known_error": "In our tests on over 100 crystals, our DFT code's and VASP's mean charges of an element differed by 0.01 e in the median, and by about 0.3 e at most, in perchlorates, where our DFT code's match a calculation with all the electrons."}, "notes": ["A Bader charge is not an oxidation state: in a salt it's usually smaller, and in an alloy it also counts how the atoms share the space.", "Our own script averages the atoms' charges, and gives any maximum of the density on a bond between two like atoms of a non-metal or metalloid to those atoms.", "Electrons between the atoms, as in an electride, count as an atom's unless the density has a maximum there.", "The values leave out spin–orbit coupling."], "structure": {"cell": {"a": 9.725, "b": 14.177, "c": 6.886, "beta": 125.07}, "sites": [["Sr", "8f", 0.1287, 0.1775, 0.0964], ["Sr", "8f", 0.2011, 0.4434, 0.2594], ["Rh", "4e", 0, 0.0024, 0.25], ["Pt", "4e", 0, 0.6358, 0.25]], "relaxed_in": "r²SCAN", "starting_structure": "a calculated one from the Alexandria database"}, "values": {"mean_charges_e": {"Sr": 1.09, "Rh": -2.02, "Pt": -2.35}, "mean_basin_volumes_Å3": {"Sr": 25.8, "Rh": 40.2, "Pt": 51.0}}, "ground_state": {"method": "r²SCAN", "program": "our DFT code", "energy_above_hull_meV_per_atom": 11, "magnetic_order": "none"}, "run_times": {"this_property": ["Our DFT code, r²SCAN single point with Bader charges (12 atoms, 224 k-points): 21 s on 16 vCPUs (AMD EPYC)."]}}